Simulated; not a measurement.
{"formula": "Ag2CuRhO4", "space_group": "P2/m", "property": "magnetic ordering temperature, exchange couplings and magnons", "method": {"name": "r²SCAN linear response, with a classical Monte Carlo", "program": "The DFT code and UppASD 6.0.2"}, "notes": ["These values belong to the calculated collinear order, which may well not be the real one, and another order would have others.", "The spins are turned slightly, with all the electrons free to relax, and the energy is mapped on E = −Σ J e·e over pairs of unit vectors, so a positive J favours parallel spins.", "The response leaves out the U with which the crystal was relaxed.", "The model leaves out anisotropy, which can hold a collinear order against a small gain.", "The Curie–Weiss temperature is much rougher than an ordering temperature, and can have the wrong sign where couplings compete.", "A coupling's neighbours are the number of such pairs that an atom of its first site has, on average.", "An element's sites are numbered as they come in the structure.", "The remaining notes are on the crystal's structure and ground state.", "r²SCAN+U can choose the wrong magnetic order, or give one to a crystal that really has none."], "caution": "Some of these results are doubtful; see the notes after them.", "values": {"curie_temperature_K": null, "mean_field_temperature_K": null, "curie_weiss_temperature_K": 193, "model_keeps_the_order": false, "magnon_bandwidth_meV": null, "mean_spins_with_what_they_induce_μB": {"Cu": 0.8, "Rh": 0.76}, "chief_couplings": [{"pair": "Cu–Cu", "distance_Å": 2.99, "neighbours": 2, "spins": "parallel", "J_meV": 2.2}, {"pair": "Cu–Cu", "distance_Å": 5.98, "neighbours": 2, "spins": "parallel", "J_meV": 2.5}, {"pair": "Cu–Cu", "distance_Å": 6.21, "neighbours": 4, "spins": "parallel", "J_meV": 3.5}, {"pair": "Rh–Rh", "distance_Å": 2.99, "neighbours": 2, "spins": "parallel", "J_meV": 27.2}, {"pair": "Rh–Rh", "distance_Å": 5.44, "neighbours": 2, "spins": "parallel", "J_meV": 1.5}, {"pair": "Cu–Rh", "distance_Å": 3.1, "neighbours": 4, "spins": "opposed", "J_meV": 3.5}, {"pair": "Cu–Rh", "distance_Å": 5.25, "neighbours": 4, "spins": "opposed", "J_meV": 0.44}, {"pair": "Cu–Rh", "distance_Å": 7.66, "neighbours": 4, "spins": "opposed", "J_meV": -0.7}]}, "structure": {"cell": {"a": 5.439, "b": 2.992, "c": 6.519, "beta": 108.62}, "sites": [["Ag", "1a", 0, 0, 0], ["Ag", "1e", 0.5, 0.5, 0], ["Cu", "1f", 0, 0.5, 0.5], ["Rh", "1g", 0.5, 0, 0.5], ["O", "2m", 0.1135, 0, 0.349], ["O", "2n", 0.4485, 0.5, 0.6784]], "relaxed_in": "r²SCAN+U (U = 3 eV on Cu)", "starting_structure": "a calculated one, made by putting other elements into a structure from the Materials Project or the Crystallography Open Database and relaxing it with the learned potential PET-OMat"}, "ground_state": {"method": "r²SCAN+U", "program": "dft", "energy_above_hull_meV_per_atom": 0, "magnetic_order": "ferrimagnetic", "kind_of_order_is_decided_in_this_method": false}, "notes_on_the_results": {"notes": ["An oxide or a halide without a gap is often a false metal, whose couplings can be far from the real crystal's.", "In this calculation it is a metal. The moment on O2 (0.12 μB) counts as induced, and not as a spin. Induced moments are by Hirshfeld's partitioning.", "All of one atom's couplings add up to: Cu +6.48, Rh +44.3 meV. In such a sum each counts as positive where it favours this order. The model fades them out between 12 and 24 Å, and each sum is of the faded ones, though the chief couplings are given whole. In the model, parallel spins lie 13 meV per spin below this order, with the structure held.", "Cooled in UppASD, the model ends in another collinear order, 13 meV per spin below this order. That gain is 51.5% of the cooled state's energy. In that state the Cu–Rh pairs at 3.10 Å that are opposed in this order have a mean cosine of +1.00, and the Cu–Rh pairs at 5.25 Å that are opposed in this order have a mean cosine of +1.00.", "In a classical Monte Carlo (UppASD) the cooled state orders at 106 K, against 236 K in mean field. Since that state isn't the collinear order that was calculated, neither of its temperatures is given as a value. Couplings from small turns may not hold so far from the calculated order, so they suggest only that turning some spins would lower it. In one direction its order has next to no stiffness, since its layers or chains are hardly coupled or since couplings cancel, and a lone layer or chain of such spins never quite orders. So the Monte Carlo's figure is only an estimate: the temperature at which the order spreads across the finite sample that was simulated, or across one of its layers. Whether and where the real crystal orders would depend on its anisotropy and on quantum fluctuations, which are left out. In a ferrimagnet the Curie–Weiss temperature describes only the susceptibility far above the transition, and says little about the transition itself.", "The response is on a k-mesh of 960 points, with a smearing of 0.1 eV.", "A metal's distant couplings converge slowly. In our test on 142 metals of up to 16 atoms, by the force theorem, a k-mesh 1.5 times as fine, with the couplings faded out by 36 Å, changed the mean-field temperature by a median 1%. It changed those stiffnesses and magnon speeds that we would give as values by a median 3%, and one in ten by over 14%, and it reversed the order's stability against small turns in 9 of the metals.", "The remaining notes are on the crystal's structure and ground state.", "The magnetic order is undecided, since the lowest states are too close to rank with confidence.", "The crystal comes out as a metal with its U, which suits insulators: a U favours moments, and an order of charges or orbitals that would open a gap can be missed.", "The ground state leaves out spin–orbit coupling, which is strong on Rh, and can change or remove the moments, and with them the order and any gap."]}, "run_times": {"this_property": ["r²SCAN single point (8 atoms, 144 k-points, spin-polarised, light settings): 25 s on 4 vCPUs (AMD EPYC).", "r²SCAN single point with exchange couplings (8 atoms, 960 k-points, spin-polarised): 12 min on 8 vCPUs (Intel Xeon).", "UppASD, classical Heisenberg Monte Carlo temperature scan with the model's ground state (2 spins and 1,146 couplings per cell, supercells of some thousands of spins): 9.6 min on 2 vCPUs (AMD EPYC).", "Together these used 2.0 vCPU-hours."]}}